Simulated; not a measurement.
{"formula": "ScZr2P3", "space_group": "Pnma", "property": "plasma frequency and Fermi velocity", "method": {"name": "r²SCAN", "program": "The DFT code and BoltzTraP2 26.3.1", "known_error": "In our tests on 28 metals, its plasma frequencies missed the measured ones by 13% in the median and were mostly too high, most of all in the magnets Fe and FeSn, at 1.7 and 2.6 times the measured."}, "notes": ["BoltzTraP2 interpolated the bands from 1482 irreducible k-points. The sums over the Fermi surface are at 300 K, without spin–orbit coupling. The plasma frequency is Drude's, unscreened. All electrons are taken to have one mean free path λ, which isn't calculated. Correlations that make electrons heavier are left out."], "structure": {"cell": {"a": 7.487, "b": 5.298, "c": 11.223}, "sites": [["Sc", "4c", 0.1251, 0.25, 0.0825], ["Zr", "4c", 0.1239, 0.25, 0.7504], ["Zr", "4c", 0.1247, 0.25, 0.4172], ["P", "4c", 0.3737, 0.25, 0.9173], ["P", "4c", 0.3748, 0.25, 0.2499], ["P", "4c", 0.3751, 0.25, 0.583]], "relaxed_in": "r²SCAN", "starting_structure": "a calculated one from the Alexandria database"}, "values": {"plasma_frequency_eV": 4.85, "rms_fermi_velocity_1e5_m_per_s": 6.69, "resistivity_times_mean_free_path_1e-16_ohm_m2": 14.8, "lowest_plasma_frequency_eV": 4.31, "highest_plasma_frequency_eV": 5.46, "resistivity_times_mean_free_path_along_best_axis_1e-16_ohm_m2": 11.8, "resistivity_times_mean_free_path_along_worst_axis_1e-16_ohm_m2": 18.6}, "ground_state": {"method": "r²SCAN", "program": "dft", "energy_above_hull_meV_per_atom": 17, "magnetic_order": "none"}, "notes_on_the_results": {"notes": ["The plasma frequency is 5.46 eV along b, 4.71 along a and 4.31 along c, with a root mean square of 4.85. On their own k-mesh, these sums have 0.37 states per eV and atom at the Fermi level.", "The resistivity times λ is 11.8 × 10⁻¹⁶ Ω m² along b, 15.6 along a and 18.6 along c, with a harmonic mean of 14.8."]}, "run_times": {"this_property": ["r²SCAN single point with band energies, 10 runs (24 atoms, 108 k-points): from 13 s (bands at 40 k-points) to 62 s (bands at 320 k-points) on 16 vCPUs, summing to 6.3 min.", "BoltzTraP2, band interpolation and Boltzmann transport, 5 runs (24 atoms, 12 bands): from 4 s (40 irreducible k-points) to 14 s (1,482 irreducible k-points) on 4 vCPUs (Intel Xeon), summing to 36 s.", "Together these used 1.7 vCPU-hours."]}}